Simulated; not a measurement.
{"film": "hydrogenated amorphous silicon nitride (SiN:H) with 20% H", "guest": "Rh", "charge": "0", "method": "Plane-wave PAW DFT in our DFT code, at Γ, in fixed periodic cells with one added atom of the guest. Many starts were proposed by a learned potential, and r²SCAN found every structure here, with a cutoff of 330 eV, coarse grids and a held total spin. Energies are single points at those structures, with a free spin and the program's search for lower electronic states, in r²SCAN, r²SCAN+rVV10 and PBEsol at 570 eV, and in HSE06 and DD-PBE0 at 510 eV. (The cutoffs are smooth, and the program's warnings quote their upper ends, 10% higher.) Another method may prefer another site, spin or path than r²SCAN's. DD-PBE0 is PBE0 with 1/ε∞ of exact exchange, here 0.28. A full shell with a wide gap was tested for a magnetic state only in r²SCAN. There is no spin–orbit coupling, and no thermal or zero-point term. A cell's highest filled and lowest empty Kohn–Sham levels are given where they lie at the guest, shifted for its images, which can put them outside the gap.", "cells": "The film is modelled by 5 periodic cells, with no surface, which were chosen from 12 for a low energy and a wide gap. Each was built from chosen groups, with no dangling bond, by Wooten, Winer and Weaire's bond switching on our own rough springs, at a chosen 2.5 g/cm³, so its chemistry is assumed, and a deposited film has more defects. The learned potential PET-MAD-S 1.6 then relaxed each, with or without a brief anneal, and kept whichever of 40 or more local disturbances lowered it, and r²SCAN+rVV10 relaxed it to zero stress. This record uses 4 of them. Once relaxed, the fourth has one twofold N.", "check_against_measurements": "This film and charge haven't been checked. In the method's main check, which it missed, singly charged ions' barriers in SiO₂ and As₂Se₃ were about a quarter too low. Six looser comparisons were from 56% too low to 31% too high, and four disputed or doubtful measurements were missed by factors of 2 to 9.", "known_errors": "Cells' barriers scatter by a median 21% of their mean. A missed chain leaves a barrier too high, and a missed site too low. Searched twice as hard from another seed, 11 barriers under 2.8 eV moved by a mean of 7% (37% at worst). Higher ones are usually too high: 11 moved by a mean of 12% (39% at worst), mostly downwards. The RPA, at r²SCAN's structures, differed from 113 full shells' barriers by a mean of 4%, and VASP's r²SCAN from 14 barriers by 1%. In cells four times as large, 9 barriers at charge +1 moved by a mean of 1.4%, and 3 other saddles weren't found again. Real films have rarer and deeper traps, and other defects, than a few small cells do.", "film_alone": {"atoms_in_a_cell": {"Si": 44, "N": 62, "H": 26}, "density_g_per_cm3": 2.55, "r²SCAN_permittivity_at_Γ_as_a_median_of_three_cells": {"static": 6.71, "optical": 3.53}, "gap_at_Γ_eV": {"r²SCAN": 4.3, "r²SCAN+rVV10": 4.19, "PBEsol": 3.71, "HSE06": 5.17, "DD-PBE0": 6.19}, "flaws_summed_over_these_cells": {"N with 4 bonds": 1, "N with 2 bonds": 1}}, "definitions": "A cell's barrier is the highest top on the lowest chain of hops found that takes the guest from its lowest site to a site at least 10 Å away, and counts from the lowest site. The search, in r²SCAN, pulled the guest from the low sites in many directions, ran elastic bands between some of them, converged the saddles that mattered, and relaxed to both sides of each. The other methods were run only at the first site and r²SCAN's one or two highest tops, so they can miss their own highest. It's that atom's own barrier, with no field and no other defect. The charge is the whole cell's, and the barrier has no correction for its images. The film's strain energy is that of its atoms as they stand, with the guest taken away, over the untouched film. Its lasting change compares the last site with the first, each emptied and relaxed. Two of the film's atoms count as bonded up to 0.33 Å over their covalent radii's sum, unless both are Si, Ge, B or P and they share two or more N, O or C neighbours. A bond is listed as broken or made only if their distance also changes by over 0.5 Å, and a metal's contacts with metals, Si or Ge aren't listed.", "this_charge's_mean_energy_over_the_stablest_at_mid-gap_eV": {"r²SCAN": 0.46, "HSE06": 0.24}, "methods_spread_percent_of_r²SCAN's": 8, "methods_agree_on_the_cells'_order": false, "rates": {"about": "log₁₀ of the rate a second of such a move, from each method's mean barrier, with an assumed prefactor of 10¹³ a second, no field, and the film and the charge unchanged. An error of 0.2 eV is 1.5 powers of ten at 400 °C.", "100 °C": {"r²SCAN": -19.1, "r²SCAN+rVV10": -18.9, "PBEsol": -20.6, "HSE06": -18.5, "DD-PBE0": -18.2, "r²SCAN's_slowest_and_fastest_cells": [-31.2, -12.4]}, "400 °C": {"r²SCAN": -4.8, "r²SCAN+rVV10": -4.7, "PBEsol": -5.6, "HSE06": -4.4, "DD-PBE0": -4.3, "r²SCAN's_slowest_and_fastest_cells": [-11.5, -1.1]}}, "by_cell": {"cell 1": {"search": "11 paths that a learned potential proposed, 245 pulls (65 of them drawing together atoms of the film that had lost a bond) and 16 bands met 125 sites and 49 converged saddles, in 11,121 force calls, of which the last 4,151 gained little or nothing.", "r²SCAN": {"lowest_site": {"film's_bonds_changed": {"broken": {"Si–H": 1, "Si–N": 1}, "made": {"N–H": 1}}, "neighbours_Å": "H 1.94, Si 2.22, N 2.31, Si 2.32", "guest's_Bader_charge_e": -0.7, "cell's_moment_μB": 1.0, "guest's_Hirshfeld_moment_μB": 0.73, "highest_filled_level": {"over_the_film's_valence_edge_eV": 0.94, "share_on_the_guest": 0.44}, "lowest_empty_level": {"over_the_film's_valence_edge_eV": 2.49, "share_on_the_guest": 0.62}, "film's_strain_energy_eV": 2.35}, "highest_top": {"distance_from_the_lowest_site_Å": 9.3, "film's_bonds_changed_since_then": {"broken": {"N–H": 1}, "made": {"Si–H": 1, "Si–N": 1}}, "neighbours_Å": "H 1.82, N 2.21", "guest's_Bader_charge_e": 0.03, "cell's_moment_μB": 1.0, "guest's_Hirshfeld_moment_μB": 0.89, "highest_filled_level": {"over_the_film's_valence_edge_eV": 2.33, "share_on_the_guest": 0.81}, "lowest_empty_level": {"over_the_film's_valence_edge_eV": 3.29, "share_on_the_guest": 0.57}, "film's_strain_energy_eV": 0.25, "atoms_within_3.6_Å_of_the_guest_xyz": "H -1.56 -0.83 0.44; N 0.95 -1.98 0.25; H 0.13 -2.34 0.74; H -2.34 1.11 0.69; H 2.32 1.06 1.19; H 0.18 2.84 -0.10; H 1.28 1.03 -2.63; N -1.37 1.82 -2.21; Si 1.07 -2.72 -1.34; N -0.32 -2.29 -2.34; H -0.77 1.81 2.67; Si -2.86 -1.65 0.42; N -2.94 1.65 0.07; N -0.72 3.32 0.01; H 0.83 -0.76 3.22; Si -2.03 2.73 -0.89"}, "hops": [{"top_eV": 1.29, "neighbours_at_the_top_Å": "H 1.60, Si 2.21, Si 2.30", "next_site_eV": 0.33, "neighbours_there_Å": "H 1.52, N 1.98, Si 2.30, Si 2.30", "guest_moves_Å": 1.0, "film's_largest_move_Å": 3.1, "lesser_sites_passed": 3}, {"top_eV": 1.76, "neighbours_at_the_top_Å": "H 1.55, N 2.28", "next_site_eV": 0.7, "neighbours_there_Å": "H 1.53, N 2.20, Si 2.25, Si 2.58", "guest_moves_Å": 0.7, "film's_largest_move_Å": 2.6, "lesser_sites_passed": 2}, {"top_eV": 2.12, "neighbours_at_the_top_Å": "N 2.26, Si 2.38, N 2.62, N 2.67", "next_site_eV": 0.87, "neighbours_there_Å": "N 1.96, N 2.10, Si 2.22, N 2.72", "guest_moves_Å": 4.8, "film's_largest_move_Å": 1.4, "lesser_sites_passed": 1}, {"top_eV": 1.6, "neighbours_at_the_top_Å": "H 2.03, Si 2.25, N 2.40, N 2.44, N 2.52", "next_site_eV": 0.16, "neighbours_there_Å": "H 1.58, H 1.66, H 1.84, Si 2.27", "guest_moves_Å": 3.2, "film's_largest_move_Å": 1.9, "lesser_sites_passed": 5}, {"top_eV": 2.43, "neighbours_at_the_top_Å": "H 1.82, N 2.21", "next_site_eV": 0.79, "neighbours_there_Å": "H 1.55, H 2.21, Si 2.25, N 2.62", "guest_moves_Å": 4.4, "film's_largest_move_Å": 1.8, "lesser_sites_passed": 5}, {"top_eV": 1.15, "neighbours_at_the_top_Å": "H 1.56, H 1.92, Si 2.24, N 2.50", "next_site_eV": 1.0, "neighbours_there_Å": "H 1.55, Si 2.21, N 2.24, N 2.62", "guest_moves_Å": 0.2, "film's_largest_move_Å": 2.1}], "film's_bonds_changed_at_the_end": {"broken": {"Si–H": 1, "N–H": 1}, "made": {"Si–H": 1, "Si–N": 1}}, "lasting_change_in_the_film_eV": -1.33}}, "cell 2": {"search": "7 paths that a learned potential proposed, 674 pulls (59 of them drawing together atoms of the film that had lost a bond) and 26 bands met 259 sites and 72 converged saddles, in 27,630 force calls, of which the last 4,154 gained little or nothing.", "r²SCAN": {"lowest_site": {"film's_bonds_changed": {"broken": {"Si–N": 1}}, "neighbours_Å": "H 1.88, N 2.09, Si 2.21, N 2.27", "guest's_Bader_charge_e": -0.18, "cell's_moment_μB": 1.0, "guest's_Hirshfeld_moment_μB": 0.72, "highest_filled_level": {"over_the_film's_valence_edge_eV": 1.16, "share_on_the_guest": 0.5}, "lowest_empty_level": {"over_the_film's_valence_edge_eV": 2.75, "share_on_the_guest": 0.6}, "film's_strain_energy_eV": 3.08}, "highest_top": {"distance_from_the_lowest_site_Å": 8.7, "film's_bonds_changed_since_then": {"broken": {"Si–N": 1}, "made": {"Si–N": 1}}, "neighbours_Å": "N 1.91, Si 2.19", "guest's_Bader_charge_e": -0.16, "cell's_moment_μB": 1.0, "guest's_Hirshfeld_moment_μB": 0.81, "highest_filled_level": {"over_the_film's_valence_edge_eV": 1.72, "share_on_the_guest": 0.73}, "lowest_empty_level": {"over_the_film's_valence_edge_eV": 2.9, "share_on_the_guest": 0.73}, "film's_strain_energy_eV": 3.59}, "hops": [{"top_eV": 1.09, "neighbours_at_the_top_Å": "H 1.71, N 2.12, N 2.20, Si 2.33", "next_site_eV": 0.21, "neighbours_there_Å": "H 1.57, Si 2.26, N 2.32", "guest_moves_Å": 2.9, "film's_largest_move_Å": 2.3, "lesser_sites_passed": 2}, {"top_eV": 1.54, "neighbours_at_the_top_Å": "H 2.04, N 2.23, H 2.23, N 2.60, N 2.63", "next_site_eV": 0.49, "neighbours_there_Å": "H 1.56, Si 2.23, N 2.43, N 2.54", "guest_moves_Å": 4.5, "film's_largest_move_Å": 1.3, "lesser_sites_passed": 5}, {"top_eV": 1.35, "top_is": "a site with next to no barrier beside it", "neighbours_at_the_top_Å": "H 1.75, N 2.29, N 2.35, Si 2.38, N 2.65", "next_site_eV": 0.56, "neighbours_there_Å": "H 1.60, H 2.20, N 2.35", "guest_moves_Å": 0.6, "film's_largest_move_Å": 0.7, "lesser_sites_passed": 2}, {"top_eV": 1.01, "neighbours_at_the_top_Å": "H 1.60, Si 2.21, N 2.48, N 2.55", "next_site_eV": 0.5, "neighbours_there_Å": "H 1.56, Si 2.23, N 2.42, N 2.55", "guest_moves_Å": 0.6, "film's_largest_move_Å": 1.0, "lesser_sites_passed": 3}, {"top_eV": 1.88, "neighbours_at_the_top_Å": "N 1.91, Si 2.19", "next_site_eV": 1.36, "neighbours_there_Å": "N 1.90, Si 2.23, N 2.34, N 2.42, Si 2.61", "guest_moves_Å": 3.7, "film's_largest_move_Å": 2.9, "lesser_sites_passed": 4}, {"top_eV": 1.8, "neighbours_at_the_top_Å": "N 2.04, Si 2.22, N 2.26, N 2.50, Si 2.57", "next_site_eV": 1.19, "neighbours_there_Å": "N 2.18, H 2.18, Si 2.33, N 2.53", "guest_moves_Å": 1.9, "film's_largest_move_Å": 1.7, "lesser_sites_passed": 1}], "film's_bonds_changed_at_the_end": {"made": {"Si–N": 1}}, "lasting_change_in_the_film_eV": -0.14}}, "cell 4": {"search": "19 paths that a learned potential proposed, 1240 pulls (229 of them drawing together atoms of the film that had lost a bond) and 36 bands met 452 sites and 114 converged saddles, in 47,949 force calls, of which the last 7,637 gained little or nothing. It had gone on from a lower site that was found after it first ended.", "r²SCAN": {"lowest_site": {"film's_bonds_changed": {"broken": {"Si–N": 3, "Si–H": 2}, "made": {"Si–N": 2, "Si–H": 1}}, "neighbours_Å": "H 1.58, N 2.14, Si 2.30, Si 2.38", "guest's_Bader_charge_e": -0.38, "cell's_moment_μB": 1.0, "guest's_Hirshfeld_moment_μB": 0.72, "highest_filled_level": {"over_the_film's_valence_edge_eV": 0.46, "share_on_the_guest": 0.28}, "lowest_empty_level": {"over_the_film's_valence_edge_eV": 1.82, "share_on_the_guest": 0.59}, "film's_strain_energy_eV": 3.2}, "highest_top": {"distance_from_the_lowest_site_Å": 6.8, "film's_bonds_changed_since_then": {"broken": {"Si–H": 1}, "made": {"Si–H": 2, "Si–N": 1}}, "neighbours_Å": "N 2.24, Si 2.29, N 2.35, Si 2.44", "guest's_Bader_charge_e": -0.11, "cell's_moment_μB": 1.0, "guest's_Hirshfeld_moment_μB": 0.88, "highest_filled_level": {"over_the_film's_valence_edge_eV": 1.37, "share_on_the_guest": 0.68}, "lowest_empty_level": {"over_the_film's_valence_edge_eV": 2.81, "share_on_the_guest": 0.73}, "film's_strain_energy_eV": 0.7}, "hops": [{"top_eV": 3.02, "top_is": "the highest point of a pull or a band, as no saddle converged", "neighbours_at_the_top_Å": "H 1.54, Si 2.32, N 2.60, N 2.67", "next_site_eV": 2.16, "neighbours_there_Å": "H 1.60, N 2.34, N 2.54", "guest_moves_Å": 3.9, "film's_largest_move_Å": 3.6, "lesser_sites_passed": 7}, {"top_eV": 2.74, "top_is": "the highest point of a pull or a band, as no saddle converged", "neighbours_at_the_top_Å": "H 1.58, Si 2.13, N 2.61", "next_site_eV": 2.19, "neighbours_there_Å": "H 1.55, Si 2.25, N 2.37, N 2.50", "guest_moves_Å": 0.4, "film's_largest_move_Å": 2.3, "lesser_sites_passed": 1}, {"top_eV": 3.0, "neighbours_at_the_top_Å": "N 2.21, Si 2.22, H 2.26, N 2.58", "next_site_eV": 1.58, "neighbours_there_Å": "H 2.13, N 2.23, Si 2.27, N 2.28", "guest_moves_Å": 4.1, "film's_largest_move_Å": 2.8, "lesser_sites_passed": 4}, {"top_eV": 2.97, "neighbours_at_the_top_Å": "N 2.10, N 2.12, Si 2.32, Si 2.36", "next_site_eV": 1.63, "neighbours_there_Å": "N 2.00, Si 2.20, N 2.24", "guest_moves_Å": 1.9, "film's_largest_move_Å": 3.2, "lesser_sites_passed": 2}, {"top_eV": 3.28, "neighbours_at_the_top_Å": "N 2.24, Si 2.29, N 2.35, Si 2.44", "next_site_eV": 2.3, "neighbours_there_Å": "H 1.54, H 1.77, Si 2.28, N 2.47, Si 2.52, N 2.64", "guest_moves_Å": 5.6, "film's_largest_move_Å": 2.5, "lesser_sites_passed": 7}, {"top_eV": 2.69, "neighbours_at_the_top_Å": "H 1.57, H 1.67, N 2.37, Si 2.55, Si 3.07", "next_site_eV": 2.18, "neighbours_there_Å": "H 1.56, H 2.17, Si 2.26, N 2.40", "guest_moves_Å": 1.8, "film's_largest_move_Å": 1.9, "lesser_sites_passed": 1}], "film's_bonds_changed_at_the_end": {"broken": {"Si–H": 2}, "made": {"Si–H": 2, "Si–N": 1}}, "lasting_change_in_the_film_eV": -0.25}}}, "doubts": ["Some of these results are doubtful; see the notes after them."], "notes_on_the_results": {"doubts": ["In cell 3 the guest leaves the film damaged, so a lower way probably exists, which may be a collective one."]}, "run_times": ["further relaxations at one charge, in r²SCAN at the searches' cutoff, in our DFT code, 4 runs (133 atoms): 105 to 132 s each on one H200.", "a stretch of the search for hops, in r²SCAN at the searches' cutoff, in our DFT code, 9 runs (133 atoms): 353 to 4,219 s each on one H200.", "searches for saddles and their ends with a learned potential, and not DFT, 12 runs (133 atoms): 191 to 471 s each on one shared H100.", "saddles from proposed paths, in r²SCAN at the searches' cutoff, in our DFT code, 4 runs (133 atoms): 245 to 442 s each on one H200.", "bands that could complete a lower chain, in r²SCAN at the searches' cutoff, in our DFT code, 7 runs (133 atoms): 72 to 136 s each on one H100.", "single points in r²SCAN, with the search for lower states, in our DFT code, 18 runs (132 to 133 atoms): 33 to 1,178 s each on 8 vCPUs (AMD EPYC, AMD EPYC 9755, Intel Xeon).", "single points in r²SCAN, then r²SCAN+rVV10, then PBEsol, with the search for lower states, in our DFT code, 10 runs (133 atoms): 179 to 497 s each on 8 vCPUs (AMD EPYC, AMD EPYC 9755, Intel Xeon).", "single points in HSE06, then DD-PBE0, with the search for lower states, in our DFT code, 5 runs (133 atoms): 26 to 33 s each on one H200.", "relaxations of the film with the guest taken out, in r²SCAN at the searches' cutoff, in our DFT code, 6 runs (132 atoms): 147 to 441 s each on 4 vCPUs (AMD EPYC, AMD EPYC 9755, Intel Xeon).", "a stretch of the search for hops, in r²SCAN at the searches' cutoff, in our DFT code, 8 runs (133 atoms): 319 to 4,238 s each on one H100.", "saddles from proposed paths, in r²SCAN at the searches' cutoff, in our DFT code, 2 runs (133 atoms): 115 to 173 s each on one H100.", "single points in HSE06, then DD-PBE0, with the search for lower states, in our DFT code, 5 runs (133 atoms): 25 to 97 s each on one H100."]}